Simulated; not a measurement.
{"title": "Os dissolved in WC", "series": ["Guests in WC, between the sites", "Guests in WC, on the C site", "Guests in WC, on the W site", "Os in conducting carbides, between the sites", "Os in conducting carbides, on a metal's site", "Os in conducting carbides, on a non-metal's site"], "method": "Plane-wave PAW DFT in our DFT code, in a neutral periodic cell of the ideal crystal, of fixed size, at 0 K, with no zero-point energy or spin–orbit coupling. The learned potential PET-OMat-S 1.0 proposed starting structures, and gives none of the values. r²SCAN relaxed them with quicker settings: a 2×2×2 k-mesh, a smearing of 0.2 eV, coarser grids, larger cores for a host's late metals, and plane waves that fade out around 390 eV. r²SCAN's energies are single points at those structures, on a 6×6×6 mesh (interpolated from a coarser one) with that cutoff at 570 eV and a search for lower electronic and magnetic states, and are extrapolated from a smearing of 0.1 eV to none. PBEsol, RPBE and optB86b-vdW gave single points on the coarse mesh, with spin only where r²SCAN has moments and with those structures stretched to each one's own lattice, and take r²SCAN's correction for the mesh.", "definitions": "A solution energy is that of putting one guest atom in the crystal, and is positive where that costs energy. The guest comes from hexagonal close-packed Os. A removed host atom goes to a reservoir at either of two limits. Each is where the host meets that pure element (body-centred cubic W; diamond) or, if that comes first, where the other element's vacancies cost nothing. Each method has its own limits, which are named as in r²SCAN. These are outer bounds, which ignore antisites, the host's other compounds and any that the guest would form. A relaxation volume is by how much the defect would swell the crystal at a fixed shape (which the bulk modulus also assumes), from the cell's pressure. The strain energy is roughly what that swelling would take off the solution energy, and hasn't been taken off. A route's highest saddle includes the making of any vacancy, and so is its activation energy in equilibrium, along its easiest direction. Routes and sites that aren't listed aren't compared, and may be lower.", "known_errors": "These solution energies haven't been checked against measurements. Interstitials' barriers in compounds haven't been checked against measurements. In compounds, activation energies were on average 51% off the measured ones, and 9 of 10 were too high. That misses our mark for the values. In tests, a final mesh 1.6 times as dense moved 9 solution energies by 0.03 eV on average (0.9% of their size, and 0.06 eV at most). Cells of twice the size moved 15 solution energies by 0.05 eV on average (1.4% of their size, and 0.19 eV at most). VASP in our DFT code's place moved 9 solution energies by 0.01 eV on average (0.3% of their size, and 0.03 eV at most).", "doubts": ["Some of these results are doubtful; see the notes after them."], "host": {"name": "WC", "structure": "WC type", "space_group": "P-6m2 (187)", "r²SCAN lattice constants, Å": [2.913, 2.913, 2.836], "r²SCAN bulk modulus, GPa": 404, "supercell": "128 sites, at least 11.34 Å from their images", "formation energy, eV per atom": {"r²SCAN": -0.23, "PBEsol": -0.25, "RPBE": -0.2, "optB86b-vdW": -0.25}, "r²SCAN mean Bader charges, e": {"W": 1.49, "C": -1.49}, "r²SCAN chemical potentials, in eV from the pure elements'": {"W-rich": {"W": 0.0, "C": -0.46}, "C-rich": {"W": -0.46, "C": 0.0}}}, "sites": {"on the W site": {"solution energy, eV": {"against pure W": {"r²SCAN": 1.01, "PBEsol": 1.05, "RPBE": 1.03, "optB86b-vdW": 1.1}, "W-rich": {"r²SCAN": 1.01, "PBEsol": 1.05, "RPBE": 1.03, "optB86b-vdW": 1.1}, "C-rich": {"r²SCAN": 0.55, "PBEsol": 0.56, "RPBE": 0.62, "optB86b-vdW": 0.61}}, "agreement": "r²SCAN, PBEsol, RPBE and optB86b-vdW put its value against pure W from 1.01 to 1.10 eV, a spread of 9% of r²SCAN's value.", "in r²SCAN": {"guest's nearest atoms' distances, Å": {"C": [2.19, 2.19, 2.19, 2.19, 2.19, 2.19], "W": [2.84, 2.84]}, "guest's Bader charge, e": 0.61, "guest's Bader volume, Å³": 13.2, "guest's moment, μB": 0.0, "relaxation volume, Å³": -1.4, "those distances in the perfect crystal, Å": {"C": [2.2, 2.2, 2.2, 2.2, 2.2, 2.2], "W": [2.84, 2.84]}, "guest's distance from the site, Å": 0.0, "largest move of a host atom, Å": 0.02, "strain energy of the fixed cell, eV": 0.0, "atoms around the guest (x y z from it, Å)": "C 0.00 1.68 -1.40; C 0.00 1.68 1.40; C -1.46 -0.84 1.40; C -1.46 -0.84 -1.40; C 1.46 -0.84 1.40; C 1.46 -0.84 -1.40; W 0.00 0.00 2.84; W 0.00 0.00 -2.84; W -1.45 2.52 0.00; W 1.45 2.52 0.00; W 2.91 -0.01 0.00; W -1.46 -2.52 0.00; W 1.46 -2.52 0.00; W -2.91 -0.01 0.00"}}, "on the C site": {"solution energy, eV": {"against pure C": {"r²SCAN": 8.62, "PBEsol": 8.75, "RPBE": 8.32, "optB86b-vdW": 8.57}, "W-rich": {"r²SCAN": 8.16, "PBEsol": 8.26, "RPBE": 7.91, "optB86b-vdW": 8.08}, "C-rich": {"r²SCAN": 8.62, "PBEsol": 8.75, "RPBE": 8.32, "optB86b-vdW": 8.57}}, "agreement": "r²SCAN, PBEsol, RPBE and optB86b-vdW put its value against pure C from 8.32 to 8.75 eV, a spread of 5% of r²SCAN's value.", "in r²SCAN": {"guest's nearest atoms' distances, Å": {"C": [2.2, 2.2], "W": [2.32, 2.32, 2.32, 2.32, 2.83, 2.83]}, "guest's Bader charge, e": -0.81, "guest's Bader volume, Å³": 15.4, "guest's moment, μB": 0.0, "relaxation volume, Å³": 16.3, "those distances in the perfect crystal, Å": {"W": [2.2, 2.2, 2.2, 2.2, 2.2, 2.2], "C": [2.84, 2.84]}, "guest's distance from the site, Å": 0.94, "largest move of a host atom, Å": 0.3, "strain energy of the fixed cell, eV": 0.25, "atoms around the guest (x y z from it, Å)": "C 0.66 -2.10 0.00; C 2.15 0.48 0.00; W -0.95 -1.42 1.58; W 0.75 1.53 1.58; W -0.95 -1.42 -1.58; W 0.75 1.53 -1.58; W 2.12 -1.22 1.43; W 2.12 -1.22 -1.43; W -2.21 1.28 1.43; W -2.21 1.28 -1.43; C -0.83 0.48 2.88; C -0.83 0.48 -2.88; C -2.32 -2.13 0.00; C 0.68 3.07 0.00"}}, "added, as an interstitial": {"solution energy, eV": {"r²SCAN": 12.01, "PBEsol": 11.84, "RPBE": 11.57, "optB86b-vdW": 11.8}, "agreement": "r²SCAN, PBEsol, RPBE and optB86b-vdW put it from 11.57 to 12.01 eV, a spread of 4% of r²SCAN's value.", "in r²SCAN": {"form": "The guest lies off the sites, 1.38 Å from the nearest.", "guest's nearest atoms' distances, Å": {"C": [1.84, 2.03, 2.05], "W": [2.34, 2.34, 2.38, 2.38]}, "guest's Bader charge, e": -0.36, "guest's Bader volume, Å³": 12.7, "guest's moment, μB": 0.0, "relaxation volume, Å³": 24.2, "atoms around the guest (x y z from it, Å)": "C 1.76 0.53 0.00; C -1.93 0.64 0.00; C -0.33 -2.02 0.00; W -0.38 1.68 -1.58; W -0.38 1.68 1.58; W 1.34 -1.19 -1.56; W 1.34 -1.19 1.56; W -1.81 -1.09 -1.46; W -1.81 -1.09 1.46; C 1.24 0.67 -2.85; C 1.24 0.67 2.85; C -0.27 3.21 0.00; C 2.72 -1.93 0.00; C -1.74 0.67 -2.86; C -1.74 0.67 2.87; C -0.24 -1.90 -2.86; C -0.24 -1.90 2.86; W 2.75 1.51 -1.45; W 2.75 1.51 1.45", "strain energy of the fixed cell, eV": 0.56}}}, "compared": {"W-rich": {"lowest of these sites": {"r²SCAN": "W site", "PBEsol": "W site", "RPBE": "W site", "optB86b-vdW": "W site"}, "each route's highest saddle over the guest on its lowest site, eV": {"as an interstitial": {"r²SCAN": 11.91, "PBEsol": 11.62, "RPBE": 11.36, "optB86b-vdW": 11.52}, "by W vacancies": {"r²SCAN": 10.48, "PBEsol": 10.73, "RPBE": 9.85, "optB86b-vdW": 10.41}, "by C vacancies": {"r²SCAN": 11.92, "PBEsol": 11.64, "RPBE": 11.12, "optB86b-vdW": 11.4}}, "lowest of these routes": {"r²SCAN": "by W vacancies", "PBEsol": "by W vacancies", "RPBE": "by W vacancies", "optB86b-vdW": "by W vacancies"}}, "C-rich": {"lowest of these sites": {"r²SCAN": "W site", "PBEsol": "W site", "RPBE": "W site", "optB86b-vdW": "W site"}, "each route's highest saddle over the guest on its lowest site, eV": {"as an interstitial": {"r²SCAN": 12.38, "PBEsol": 12.12, "RPBE": 11.76, "optB86b-vdW": 12.01}, "by W vacancies": {"r²SCAN": 10.02, "PBEsol": 10.24, "RPBE": 9.45, "optB86b-vdW": 9.92}, "by C vacancies": {"r²SCAN": 13.3, "PBEsol": 13.11, "RPBE": 12.34, "optB86b-vdW": 12.87}}, "lowest of these routes": {"r²SCAN": "by W vacancies", "PBEsol": "by W vacancies", "RPBE": "by W vacancies", "optB86b-vdW": "by W vacancies"}}}, "notes_on_the_results": {"doubts": ["The route by C vacancies has doubts, which its own record lists."]}, "run_times": ["r²SCAN relaxation of the perfect supercell, in our DFT code (128 atoms): 47 s on 16 vCPUs (AMD EPYC).", "r²SCAN single points at the full cutoff, on the fine mesh with a search for lower electronic states, and on the coarse mesh, in our DFT code (128 atoms): 753 s on 16 vCPUs (AMD EPYC).", "single points in PBEsol, RPBE, optB86b-vdW, in our DFT code (128 atoms): 176 s on 8 vCPUs (AMD EPYC).", "relaxations of a reference crystal or molecule in each functional, in our DFT code, 8 runs (1 to 8 atoms): 9 to 70 s each on 8 vCPUs (AMD EPYC, Intel Xeon).", "a search for single sites' forms with the learned potential PET-OMat-S 1.0, which only proposes structures, 2 runs (128 atoms): 60 to 101 s each on 4 vCPUs (AMD EPYC).", "r²SCAN relaxations of one site, in our DFT code, 2 runs (128 atoms): 180 to 316 s each on 8 vCPUs (AMD EPYC 9755).", "r²SCAN single points at the full cutoff, on the fine mesh with a search for lower electronic states, and on the coarse mesh, in our DFT code, 6 runs (128 to 129 atoms): 33 to 45 s each on one H100.", "single points in PBEsol, RPBE, optB86b-vdW, in our DFT code, 3 runs (128 to 129 atoms): 10 to 30 s each on one H100.", "a search for forms and paths with the learned potential PET-OMat-S 1.0, which only proposes structures (129 atoms): 8,064 s on 8 vCPUs (AMD EPYC).", "a stretch of the search for the lowest path, which is many r²SCAN relaxations and elastic bands, in our DFT code (129 atoms): 546 s on one H100."]}